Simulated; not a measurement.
{"formula": "NiScF5", "space_group": "C2/c", "property": "orbital make-up of the electronic states", "method": {"name": "r²SCAN+U (U = 2.4 eV on Ni), with Löwdin's projections of the states", "program": "our DFT code", "known_error": "In our tests on eleven compounds of Cr to Ni, VASP's U, which acts on other orbitals than our DFT code's, gave the d states 1 to 9 points more of the valence edge, in one made the lowest empty state another band's, and moved the d states' centre up by up to 0.4 eV and the anion's p down by up to 0.6 in the five where those were compared, while another choice of orbitals often changes a share by 10 to 60% of itself."}, "notes": ["Our DFT code projects the states on free atoms' orbitals, made orthogonal by Löwdin's method, and our own script averages over energy, so counts and shares are approximate.", "A shell's centre is the mean energy of the middle 80% of its filled states, over all its element's atoms, and its marks are the means around their 10% and 90% points. Its count includes its share of the bonds, so a formally empty shell has one too.", "What a shell has below the lowest energy that is counted, as in the 2s bands of N, O and F, is left out, so its count can be short.", "Energies are from the valence-band top, and states are counted down to −12 eV. A shell may have gaps between its marks, so its centre is a mean and needn't be a level. Weight in a distant band can pull a mark far out, and the centre too.", "The U lowers the filled states of the shell that it acts on and raises the empty ones, so these figures depend on its size.", "The shares of the highest filled and the lowest empty state are means over any states that are degenerate with them. Those within 0.3 eV can differ, since a flatter band nearby can outweigh that state.", "The rest of the states lies in shells that aren't named, such as most elements' outer s, or in no orbital, as between the atoms. Most metals' empty p shells aren't projected on, so their neighbours' counts and shares take in part of that weight.", "The d shell of Sc is wide enough to take in part of the neighbours' states, so its weight in the filled states can be too high.", "The remaining notes are on the crystal's structure and ground state.", "In our tests on five chlorides and bromides, the gap in r²SCAN with a U was up to 1.5 eV too narrow. We have tested no fluoride, whose gap may be several eV too narrow.", "r²SCAN+U can choose the wrong magnetic order, or give one to a crystal that really has none."], "structure": {"cell": {"a": 8.583, "b": 6.365, "c": 7.179, "beta": 114.25}, "sites": [["Ni", "4a", 0, 0, 0], ["Sc", "4e", 0, 0.4524, 0.25], ["F", "4e", 0, 0.1243, 0.25], ["F", "8f", 0.0123, 0.3158, 0.9576], ["F", "8f", 0.2501, 0.4647, 0.3671]], "relaxed_in": "r²SCAN+U (U = 2.4 eV on Ni)", "starting_structure": "a calculated one from the Alexandria database"}, "values": {"filled_shells": {"Ni 3d": {"electrons_per_atom": 8.1, "centre_eV": -1.42, "lower_mark_eV": -4.6, "upper_mark_eV": -0.1}, "Sc 3d": {"electrons_per_atom": 1.0, "centre_eV": -3.42, "lower_mark_eV": -5.0, "upper_mark_eV": -1.5}, "F 2p": {"electrons_per_atom": 5.6, "centre_eV": -2.9, "lower_mark_eV": -4.8, "upper_mark_eV": -1.3}}, "shares_within_0.3_eV_of_the_valence_band_top_percent": {"Ni 3d": 75, "F 2p": 24, "Sc 3d": 1, "the rest": 1}, "shares_within_0.3_eV_of_the_conduction_band_bottom_percent": {"Ni 3d": 83, "Sc 3d": 9, "F 2p": 5, "the rest": 3}, "shares_of_the_highest_filled_state_percent": {"Ni 3d": 75, "F 2p": 24}, "shares_of_the_lowest_empty_state_percent": {"Ni 3d": 83, "Sc 3d": 10, "F 2p": 4, "the rest": 4}}, "ground_state": {"method": "r²SCAN+U", "program": "our DFT code", "energy_above_hull_meV_per_atom": 44, "magnetic_order": "antiferromagnetic"}, "run_times": {"this_property": ["Our DFT code, r²SCAN+U single point with density of states (14 atoms, 100 k-points, 1,089-point k-mesh for the density of states, spin-polarised): 95 s on 16 vCPUs (AMD EPYC)."]}}